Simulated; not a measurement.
{"formula": "Zr2Ta3W", "space_group": "R-3m", "property": "electric field gradients and quadrupole couplings", "method": {"name": "r²SCAN", "program": "dft", "known_error": "In our tests on 74 crystals, 83 quadrupole couplings of various elements lay typically 10% from the measured ones, and within 25% four times in five, though small ones can be far off."}, "notes": ["The gradients are for atoms at rest. Vzz is the tensor's principal value of largest size. A coupling is the size of eQVzz/h, for the isotope's tabulated quadrupole moment Q (Stone, IAEA, INDC(NDS)-0833, 2021).", "Spin–orbit coupling is left out, which can move the gradients at and beside Ta and W. In our tests it moved some heavy elements' by next to nothing, and Bi's in Bi₂Se₃ by over half.", "We haven't compared a gradient at W with measurement, so the known error doesn't cover it."], "caution": "Some of these results are doubtful; see the notes after them.", "values": {"sites": {"Zr": {"Vzz_1e21_V_per_m2": 3.56, "asymmetry": 0.0, "isotope": "91Zr", "quadrupole_coupling_size_MHz": 15.2, "highest_NQR_line_MHz": 4.55}, "Ta": {"Vzz_1e21_V_per_m2": 8.23, "asymmetry": 0.37, "Vzz_axis": "at 53° to its shortest bond (to W)", "isotope": "181Ta", "quadrupole_coupling_size_MHz": 631, "highest_NQR_line_MHz": 133}, "W": {"Vzz_1e21_V_per_m2": 18.5, "asymmetry": 0.0}}}, "structure": {"cell": {"a": 5.636, "c": 12.931}, "sites": [["Zr", "6c", 0, 0, 0.3743], ["Ta", "9d", 0.5, 0, 0.5], ["W", "3a", 0, 0, 0]], "relaxed_in": "r²SCAN", "starting_structure": "a guess, made by putting other elements into another crystal's structure, and relaxing or resizing it with learned potentials"}, "ground_state": {"method": "r²SCAN", "program": "dft", "energy_above_hull_meV_per_atom": 46, "magnetic_order": "none"}, "notes_on_the_results": {"notes": ["By Löwdin's projections, Ta's d orbitals hold 4.15 electrons, and dxy + dx²−y² − (dxz + dyz)/2 − dz² is +0.09, with z along the axis of Vzz. These counts move charge from anions to cations, so they compare only between sites with like neighbours, and to about 0.03 electron. A positive imbalance makes Vzz more positive, but uneven p orbitals, which aren't counted, often outweigh it.", "At Zr and W, a coarser mesh of k-points may change the gradient by up to a quarter, or by 0.04 × 10²¹ V/m² where it is small."]}, "run_times": {"this_property": ["r²SCAN single point with electric field gradients (6 atoms, 15×15×15 k-mesh): 12 s on 16 vCPUs (AMD EPYC).", "r²SCAN single point with electric field gradients (6 atoms, 12×12×12 k-mesh): 23 s on 4 vCPUs (AMD EPYC).", "r²SCAN single point (6 atoms, 9×9×9 k-mesh): 15 s on 4 vCPUs (AMD EPYC).", "Together these used 5.7 vCPU-minutes."]}}